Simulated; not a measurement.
{"formula": "Sr2Bi2O7", "space_group": "Imma", "property": "point defect", "of": {"defect": "Cr on Bi's site", "site": ["Bi", "4b", 0, 0, 0.5]}, "method": {"name": "HSE06 supercell at one k-point, with the atoms held where r²SCAN left them after a search in PBEsol, and corrected for its size", "program": "VASP 6.6.1, with our DFT code for the band gap and the permittivities, and pydefect 0.10.1 for the correction", "known_error": "Twelve levels of V to Ni in five semiconductors, none an oxide or halide, lay 0.2 eV too near the valence band on average and up to 0.75."}, "notes": ["VASP then ran HSE06 on three of the defect's structures and on the perfect cell, with the atoms held. Those are the states that were stable in r²SCAN or might become so, with any other spin that lay lowest in PBEsol but that neither of the two could hold, and the hybrid hasn't tested any other charge. The valence-band top is the perfect cell's highest level, moved by r²SCAN's step from its k-point to the true top, and the gap of 1.7 eV is HSE06's by our DFT code. These values leave out spin–orbit coupling, which widens the ground state's gap by 0.04 eV.", "Where Cr has a partly filled d or f shell, its levels are less sure, since its structures and spins come from semilocal functionals, and a hybrid too can misplace such a shell.", "Only the nearest neighbours are listed, so longer bonds may be left out."], "structure": {"cell": {"a": 7.814, "b": 10.811, "c": 7.892}, "sites": [["Sr", "4a", 0, 0, 0], ["Sr", "4c", 0.25, 0.25, 0.25], ["Bi", "4b", 0, 0, 0.5], ["Bi", "4d", 0.25, 0.25, 0.75], ["O", "4e", 0, 0.25, 0.8526], ["O", "8h", 0, 0.0949, 0.2747], ["O", "16j", 0.2115, 0.1185, 0.5599]], "relaxed_in": "r²SCAN", "starting_structure": "a guess, made by putting other elements into another crystal's structure, and relaxing or resizing it with learned potentials"}, "values": {"host_band_gap_eV": 1.67, "stable_charges": [1, 0], "further_charges_may_be_stable": true, "transition_levels": [{"charges": "+1/0", "above_valence_band_eV": 0.84, "below_conduction_band_eV": 0.83}]}, "ground_state": {"method": "r²SCAN", "program": "our DFT code", "energy_above_hull_meV_per_atom": 0, "magnetic_order": "none"}, "notes_on_the_results": {"notes": ["Charges from +1 to −1 were calculated, in a supercell of 88 atoms whose images lie 11.1 Å apart. There, at one mean-value k-point, away from Γ, VASP relaxed 20 defect structures with PBEsol, and then, with r²SCAN, the best at each charge that the defect held. A relaxation stops, often at its first step in the second functional, once it is predicted to gain under 4 meV more in the first or 8 meV in the second, and that gain is counted. One that runs out of steps may have up to 50 meV left. The size correction (after Kumagai and Oba) uses a static permittivity of 15 to 24 by axis. Of two sites it is on the one that is lowest at a charge of +1, by 0.08 eV in PBEsol. Its other charges were started only there, and on another site its levels may differ.", "As the Fermi level rises through the gap, the defect's charge goes from +1 to 0. (+1/0) lies 0.84 eV above the valence-band top and 0.83 eV below the conduction-band bottom. No negative state was found to be stable in the gap (but no starting structure put a second electron into the first one's distortion).", "Counting from the valence-band top, the study from r²SCAN's energies, in the same gap, has (+1/0) at 1.32 eV. That study's energy at a charge of 0 isn't plain r²SCAN's, whose self-interaction tends to spread a carrier. The trapped electron's energy is taken from its orbital, as calculated in the same structure without that carrier.", "At a charge of +1, it has 6 O at 1.69 to 2.17 Å, where Bi had 6 O at 2.05 to 2.14 Å. At a charge of 0, with one unpaired electron and 78% of the atoms' spin on one Cr, it has 6 O at 1.72 to 2.10 Å, where Bi had 6 O at 2.05 to 2.14 Å.", "With self-interaction taken out, the study in r²SCAN traps an electron 0.35 eV from the conduction-band bottom, at a charge of 0. Methods can differ by half an eV or more on such a carrier, even on one structure.", "The remaining notes are on the crystal's structure and ground state.", "At its size, the gap in r²SCAN is typically 20 to 40% too narrow, by our tests, and can be under half the real one."]}, "run_times": {"this_property": ["Our DFT code, r²SCAN single point (22 atoms, 3×3×3 k-mesh): 12 s on 4 vCPUs (AMD EPYC).", "Our DFT code, HSE06 single point with band energies (22 atoms, 48 k-points, bands at 3 k-points): 16 min on 16 vCPUs (AMD EPYC).", "Our DFT code, r²SCAN single point with band energies (22 atoms, 4×4×4 k-mesh, bands at 4 k-points): 23 s on 4 vCPUs (AMD EPYC).", "Our DFT code, r²SCAN DFPT Γ-point phonons, permittivity and Born charges with their ground state (22 atoms, 4×4×4 k-mesh, further k-points of its own for the field's response): 2.1 min on 16 vCPUs (AMD EPYC).", "pydefect, finite-size charge corrections, 26 runs: 2 to 4 s each on 4 vCPUs (AMD EPYC), summing to 80 s.", "Its runs, timed or not, include those on the perfect crystal, and the semilocal search for the defect's structures."]}}